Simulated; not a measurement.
{"formula": "Y2HfIr4Si3", "space_group": "P-4m2", "property": "Bader charges", "method": {"name": "r²SCAN, with Bader's analysis of the density", "program": "our DFT code", "known_error": "In our tests on over 100 crystals, our DFT code's and VASP's mean charges of an element differed by 0.01 e in the median, and by about 0.3 e at most, in perchlorates, where our DFT code's match a calculation with all the electrons."}, "notes": ["Sites are numbered by element in the order of the structure's list, and are given only where an element's atoms differ by 0.05 e or more.", "A Bader charge is not an oxidation state: in a salt it's usually smaller, and in an alloy it also counts how the atoms share the space.", "Our own script averages the atoms' charges, and gives any maximum of the density on a bond between two like atoms of a non-metal or metalloid to those atoms.", "Electrons between the atoms, as in an electride, count as an atom's unless the density has a maximum there.", "The values leave out spin–orbit coupling."], "values": {"mean_charges_e": {"Y": 1.81, "Hf": 1.6, "Ir": -1.81, "Si": 0.68}, "charges_of_unlike_sites_e": {"Ir1": -1.54, "Ir2": -1.6, "Ir3": -2.06, "Si1": 0.02, "Si2": 1.0}, "mean_basin_volumes_Å3": {"Y": 14.6, "Hf": 13.4, "Ir": 23.9, "Si": 12.5}}, "structure": {"cell": {"a": 4.07, "c": 10.625}, "sites": [["Y", "2g", 0, 0.5, 0.2679], ["Hf", "1a", 0, 0, 0], ["Ir", "1c", 0.5, 0.5, 0.5], ["Ir", "1d", 0, 0, 0.5], ["Ir", "2g", 0, 0.5, 0.8476], ["Si", "1b", 0.5, 0.5, 0], ["Si", "2g", 0, 0.5, 0.6226]], "relaxed_in": "r²SCAN", "starting_structure": "a calculated one from the Alexandria database"}, "ground_state": {"method": "r²SCAN", "program": "our DFT code", "energy_above_hull_meV_per_atom": 22, "magnetic_order": "none"}, "run_times": {"this_property": ["Our DFT code, r²SCAN single point with Bader charges (10 atoms, 486 k-points): 60 s on 4 vCPUs (AMD EPYC)."]}}